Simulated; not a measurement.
{"formula": "Tb2Co(SO4)2(TeO3)2", "space_group": "P-1", "property": "lattice thermal conductivity", "of": {"temperature_K": 300}, "method": {"name": "the phonons' Boltzmann equation with three-phonon, four-phonon and isotope scattering but none by spins, and wave-like tunnelling between branches, on forces from r²SCAN+U", "program": "Our DFT code, and phono3py 4.13, with our own scripts for the force constants, the four-phonon rates and the isotopes' scattering", "known_error": "In our test of r²SCAN near 300 K on 44 crystals that are bonded in three dimensions, it lay typically 13% above single crystals' measured values and 50% above polycrystals', and one in ten was off by a factor of 2. None of those was a metal or a magnet, or held hydrogen. Our first tests had four-phonon rates from the quartic constants alone. With this record's method, on r²SCAN's or r²SCAN+rVV10's forces from our DFT code, 68 crystals' conductivities near 300 K lay a median of 12% above their measured values, and missed them by a factor of 1.3 on average. Most of those have no molecular ion."}, "notes": ["The crystal is taken as perfectly ordered, and any mixing of its elements on one kind of site, as in a solid solution, would usually lower the conductivity, and greatly if their masses differ widely.", "The conductivity is a mean over directions, for the perfect lattice as it is at 0 K, whether or not that survives to this temperature.", "The force constants were fitted to the forces in 142 randomly displaced supercells, with Born charges found by perturbation theory in our DFT code with PBEsol+U, on the crystal as relaxed in that, with a U of 3.32 eV on Co.", "The forces are those of the ferromagnetic state that was calculated, at 0 K. Heat that the spins carry is left out, and so is their scattering of phonons. That scattering would lower the lattice's part, above all where the spins are disordered. In our test at 300 K, MnF₂, MnO and MnTe, and NiO and Fe₂O₃ with a U, came out at 0.7 to 1.4 times their measured conductivities, but Cr₂O₃ at 3.4 times.", "The strongest bonds set the cubic forces' share, which says little of a loosely held atom.", "The carriers' medians are weighted by the heat that each mode carries, and that of the free path needn't be the product of the other two. These medians follow whichever modes still carry the heat, so more scattering can raise them.", "Branches are counted from the lowest at each wavevector.", "The phonons' mesh has 315 wavevectors, and a listed mode's share of the heat is that of all its equivalent wavevectors together. The modes nearest Γ also stand for the longer waves that the mesh misses, so their shares, and those of the lowest frequencies, depend on the mesh.", "Tunnelling between branches is in the conductivity, and is left out of the shares of the heat and of the medians.", "The 4f levels of Tb, which scatter phonons and hold heat in a real crystal, are left out.", "An element's sites are numbered in the order in which the structure lists them.", "The heat capacity and the diffusivity too are the vibrations' alone.", "Wavevectors q are in the reciprocal axes of the conventional cell.", "Our tests of these vibrations against measurement had no crystal with a partly filled 4f shell in the core.", "The values leave out spin–orbit coupling.", "The remaining notes are on the crystal's structure and ground state.", "Tb is calculated as trivalent, with its 4f electrons held in the core, so their moment and levels are left out. Its PAW file is pslibrary's, regenerated with an added f projector that was set by agreement with VASP.", "Tb's filled 4f level can really lie above the anions' bands, and narrow the gap greatly.", "VASP's runs for spin–orbit coupling didn't start from the ground state's filling of the orbitals, and with a U they may have ended in others.", "In our tests on oxides, the gap in r²SCAN with a U missed measured ones by 0.5 eV on average, and was about as often too wide as too narrow.", "The ground state's values with spin–orbit coupling are our DFT code's without it, plus the changes that VASP finds in r²SCAN+U, since our DFT code can't add it with our PAW files that hold 4f electrons in the core.", "r²SCAN+U can choose the wrong magnetic order, or give one to a crystal that really has none."], "caution": "The crystal's structure or ground state is in some doubt; see the notes after the results.", "values": {"conductivity_W_per_m_K": 2.3, "conductivity_by_axis_W_per_m_K": {"a": 2.8, "b": 2.0, "c": 2.0}, "principal_conductivities_W_per_m_K": [1.9, 2.1, 2.9], "isotopically_pure_conductivity_W_per_m_K": 2.3, "conductivity_in_100_nm_grains_W_per_m_K": 1.8, "conductivity_by_axis_within_one_100_nm_grain_W_per_m_K": {"a": 2.3, "b": 1.5, "c": 1.5}, "frequency_below_which_heat_is_carried_in_100_nm_grains_cm-1": {"50%": 50, "90%": 197}, "percent_of_heat_by_the_lowest_three_branches_in_100_nm_grains": 68, "lattice_thermal_diffusivity_mm2_per_s": 1.1, "isochoric_heat_capacity_MJ_per_m3_K": 2.15, "heat_carriers": {"median_free_path_nm": 21, "median_speed_km_per_s": 2.3, "median_lifetime_ps": 8.6, "percent_of_heat_capacity_that_carries_half_the_heat": 0.91}, "frequency_below_which_heat_is_carried_cm-1": {"50%": 44, "90%": 162}, "percent_of_heat_by_frequency_cm-1": {"0 to 50": 60, "50 to 100": 23, "100 to 150": 6, "150 to 200": 3, "200 to 250": 2, "250 to 300": 2, "over 300": 4}, "percent_of_heat_by_branch": {"1": 26, "2": 30, "3": 19, "4": 3, "5": 3, "6": 2, "7 to 63": 17}, "modes_that_carry_the_most_heat": [{"branch": 3, "at": "q = (0, 1/7, 0)", "equivalent_wavevectors": 2, "frequency_cm-1": 30, "speed_km_per_s": 4.3, "lifetime_ps": 20, "percent_of_heat": 2.6}, {"branch": 3, "at": "q = (1/9, 0, 0)", "equivalent_wavevectors": 2, "frequency_cm-1": 34, "speed_km_per_s": 4.3, "lifetime_ps": 18, "percent_of_heat": 2.6}, {"branch": 2, "at": "q = (1/9, 1/7, 1/5)", "equivalent_wavevectors": 2, "frequency_cm-1": 26, "speed_km_per_s": 2.6, "lifetime_ps": 39, "percent_of_heat": 2.2}, {"branch": 2, "at": "q = (0, 1/7, 0)", "equivalent_wavevectors": 2, "frequency_cm-1": 17, "speed_km_per_s": 2.5, "lifetime_ps": 44, "percent_of_heat": 2.0}, {"branch": 2, "at": "q = (1/9, 0, 0)", "equivalent_wavevectors": 2, "frequency_cm-1": 20, "speed_km_per_s": 2.8, "lifetime_ps": 31, "percent_of_heat": 1.9}, {"branch": 3, "at": "q = (0, 0, 1/5)", "equivalent_wavevectors": 2, "frequency_cm-1": 37, "speed_km_per_s": 3.6, "lifetime_ps": 16, "percent_of_heat": 1.8}, {"branch": 2, "at": "q = (1/9, 0, 1/5)", "equivalent_wavevectors": 2, "frequency_cm-1": 23, "speed_km_per_s": 2.8, "lifetime_ps": 26, "percent_of_heat": 1.8}, {"branch": 1, "at": "q = (0, 0, 1/5)", "equivalent_wavevectors": 2, "frequency_cm-1": 25, "speed_km_per_s": 2.6, "lifetime_ps": 27, "percent_of_heat": 1.5}], "heat_capacity_weighted_anharmonic_linewidth_percent_of_frequency": 2.2, "cubic_forces_at_classical_thermal_displacements_percent_of_harmonic": 14, "four_phonon_percent_of_heat_carrying_phonons_scattering": 7, "tunnelling_percent_of_conductivity": 11}, "structure": {"cell": {"a": 5.269, "b": 7.822, "c": 8.103, "alpha": 64.55, "beta": 72.84, "gamma": 85.87}, "sites": [["Tb", "2i", 0.0797, 0.251, 0.5181], ["Co", "1a", 0, 0, 0], ["Te", "2i", 0.4846, 0.727, 0.161], ["S", "2i", 0.2336, 0.7542, 0.7496], ["O", "2i", 0.0962, 0.593, 0.7558], ["O", "2i", 0.1288, 0.7745, 0.9292], ["O", "2i", 0.1785, 0.924, 0.5868], ["O", "2i", 0.2511, 0.5608, 0.3955], ["O", "2i", 0.2524, 0.9222, 0.1687], ["O", "2i", 0.2764, 0.1938, 0.7498], ["O", "2i", 0.4784, 0.2694, 0.2858]], "relaxed_in": "r²SCAN+U (U = 2.3 eV on Co)", "starting_structure": "a calculated one from the Materials Project"}, "ground_state": {"method": "r²SCAN+U", "program": "our DFT code", "energy_above_hull_meV_per_atom": 0, "magnetic_order_without_4f_moments": "ferromagnetic", "kind_of_order_is_decided_in_this_method": false}, "notes_on_the_results": {"notes": ["The isotopes' scattering is by Tamura's formula, with each atom's density of modes from our own sum over 15,873 wavevectors, in place of phono3py's widths.", "The four-phonon rates are our own sum of the golden rule. Beside the quartic constants, their amplitude has the cubic ones in second order, which cancel much of the quartic term where stiff bonds swing.", "Resonances, which the three-phonon rates already count, are subtracted from the four-phonon ones, and a rate that then falls below zero is set to zero.", "The direction of the lowest principal value lies 34° from b.", "The conductivity would be 7% higher without four-phonon scattering, and 1% lower in the relaxation-time approximation.", "Our own correction for the longest sound waves, which phono3py's mesh samples poorly, gives 14% of the conductivity.", "The grains' walls are taken to scatter every phonon. The conductivity in grains includes 0.25 W/(m K) of tunnelling, which was calculated again with the walls' scattering added to the modes' widths. The values by axis within one grain include tunnelling.", "Tunnelling isn't calculated again for the mean values without four-phonon scattering and with one isotope of each element, but is held at 0.25 W/(m K).", "By the fitted force constants, the lowest optical mode at Γ is 64 cm⁻¹, with 51% of its kinetic energy on O (25% on O1 and 21% on O7) and 32% on Tb; and the lowest mode of the waves that double the cell, at q = (0, 1/2, 0), is 25 cm⁻¹, moving the atoms mostly along a, with 33% of its kinetic energy on Tb, 32% on O, 19% on Te and 11% on S. Under 40 cm⁻¹ the fit can be off by tens of cm⁻¹, and can hide a weak instability. A mode can be low because its atoms are heavy, so these shares needn't show which atom is held most loosely.", "A separate calculation of its harmonic spectrum, by frozen waves, found no imaginary mode at its own wavevectors.", "The remaining notes are on the crystal's structure and ground state.", "The magnetic order is undecided, since the lowest states are too close to rank with confidence.", "The gap depends on the order: in r²SCAN+U and on the same k-points, another state, with opposed spins and no net moment, has a gap that is 0.06 eV wider."]}, "run_times": {"this_property": ["Drawing of randomly displaced supercells: 4 s on 4 vCPUs (AMD EPYC).", "Our DFT code, r²SCAN+U single point, 146 runs (spin-polarised): from 16 s (63 atoms, 4 k-points) to 7.6 min (105 atoms, 4 k-points) on 16 vCPUs, summing to 4.3 h.", "Our DFT code, PBEsol+U single point, 3 runs (21 atoms, spin-polarised): from 25 s (45 k-points) to 83 s (140 k-points) on 16 vCPUs (Intel Xeon), summing to 2.3 min.", "Our DFT code, PBEsol+U single point, 2 runs (21 atoms, 24 k-points, spin-polarised, light settings): 34 to 48 s each on 4 vCPUs (Intel Xeon).", "Our DFT code, PBEsol+U search for the lowest filling of the orbitals, 2 runs (21 atoms, 12 k-points, spin-polarised, light settings): 32 to 90 s each on 4 vCPUs (Intel Xeon).", "Our DFT code, PBEsol+U relaxation (21 atoms, 45 k-points, spin-polarised, 13 steps): 3.8 min on 16 vCPUs (Intel Xeon).", "Our DFT code, PBEsol+U single point with band energies, 3 runs (21 atoms, 140 k-points, spin-polarised): from 61 s (bands at 15 k-points) to 90 s (bands at 152 k-points) on 16 vCPUs (Intel Xeon), summing to 3.8 min.", "Our DFT code, PBEsol+U DFPT permittivity and Born charges with their ground state (21 atoms, 45 k-points, spin-polarised): 4.4 min on 16 vCPUs (Intel Xeon).", "phono3py and our own script, phonon Boltzmann transport with three-phonon scattering and randomly sampled four-phonon processes, after a fit of force constants to given forces (21 atoms, 315 three-phonon q-points): 18 min on 16 vCPUs (AMD EPYC).", "Together these used 78 vCPU-hours."]}}